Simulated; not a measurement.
{"formula": "Ca3F7", "space_group": "C2/m", "property": "phonon spectrum", "method": {"name": "harmonic phonons by finite displacements in r²SCAN", "program": "The DFT code for the forces and phonopy 4.13 for the dynamical matrices, with our own scripts for the force constants, their interpolation and the sums", "known_error": "In our tests of r²SCAN on magnetic insulators, mostly with a U, the highest optical frequency at Γ, without any longitudinal shift, was typically 1% from the measured one and at worst 35% (17 crystals), and the entropy, which lacks the spins' part, up to 22% too low (4). Those tests had phonopy's usual interpolation, and not this one, which hasn't been tested against measurement. It's least sure for the softest sound waves, which it can make too stiff or too soft, and so for the displacements, above all in layers, chains or molecules."}, "notes": ["The force constants are from frozen waves at 6 distinct wavevectors, on a superlattice that is at least 7 Å across.", "The LO–TO splitting is from Born charges and ε∞ found by perturbation theory with PBEsol, on the crystal as relaxed in PBEsol, so the longitudinal modes and the highest frequency are less sure than the rest.", "The optical frequencies at Γ are without the shift of the longitudinal modes.", "On a superlattice under 10 Å across the displacements may be off by 5% or more, since it has few of the long waves on which they rest.", "The sums over the modes are given whether or not the crystal survives to each temperature, and leave out anharmonicity, thermal expansion and the spins' part.", "An instability between the calculated wavevectors could be missed, as could a weak one to a uniform strain.", "The Debye temperature is that of a Debye spectrum with the same mean frequency, and can lie far from the usual one, which rests on the sound waves.", "Wavevectors q are in the reciprocal axes of the conventional cell.", "The remaining notes are on the crystal's structure and ground state.", "Where the moments lie on non-metals, the gap in r²SCAN can be far narrower than a hybrid functional's.", "r²SCAN can choose the wrong magnetic order, or give one to a crystal that really has none."], "caution": "The crystal's structure or ground state is in some doubt; see the notes after the results.", "values": {"has_imaginary_modes": false, "highest_frequency_cm-1": 466, "optical_frequencies_at_gamma_cm-1": [95, 101, 116, 117, 149, 164, 179, 188, 210, 217, 251, 251, 253, 257, 275, 285, 287, 306, 313, 314, 319, 321, 328, 344, 344, 393, 406], "highest_longitudinal_frequency_at_gamma_cm-1": 466, "frequencies_at_zone_boundary_cm-1": {"q = (0, 0, 1/2)": [39, 52, 64, 64, 77, 107, 133, 140, 175, 176, 205, 208, 251, 251, 253, 256, 269, 285, 287, 302, 306, 314, 315, 320, 327, 343, 344, 364, 410, 466], "q = (1, 0, 0)": [45, 122, 135, 137, 139, 145, 160, 166, 175, 184, 194, 212, 213, 215, 231, 249, 256, 260, 272, 279, 301, 312, 318, 334, 336, 340, 354, 361, 382, 396], "q = (1/2, 1/2, 0)": [59, 102, 114, 122, 141, 151, 153, 170, 174, 194, 196, 207, 214, 220, 241, 242, 250, 281, 283, 296, 299, 321, 325, 327, 333, 340, 354, 357, 392, 394], "q = (1/2, 1/2, 1/2)": [70, 107, 114, 122, 142, 152, 152, 170, 176, 181, 189, 205, 216, 225, 233, 256, 261, 263, 287, 294, 298, 318, 330, 336, 337, 342, 343, 359, 376, 406], "q = (1, 0, 1/2)": [74, 128, 137, 139, 139, 141, 142, 164, 179, 190, 194, 200, 209, 216, 227, 235, 256, 279, 284, 286, 298, 302, 327, 330, 336, 339, 344, 368, 384, 392]}, "dispersion_cm-1": {"(ζ, 0, 0)": {"ζ = 0": [0, 0, 0, 95, 101, 116, 117, 149, 164, 179, 188, 217, 221, 251, 251, 257, 275, 284, 285, 306, 307, 313, 314, 321, 328, 342, 344, 391, 406, 448], "ζ = 1/2*": [71, 94, 105, 127, 131, 146, 155, 170, 180, 184, 200, 215, 216, 219, 238, 239, 241, 261, 279, 282, 303, 309, 319, 327, 328, 339, 350, 374, 413, 424], "ζ = 1": [45, 122, 135, 137, 139, 145, 160, 166, 175, 184, 194, 212, 213, 215, 231, 249, 256, 260, 272, 279, 301, 312, 318, 334, 336, 340, 354, 361, 382, 396]}, "(0, ζ, 0)": {"ζ = 0": [0, 0, 0, 95, 101, 116, 117, 149, 164, 185, 188, 210, 217, 251, 253, 257, 275, 285, 287, 304, 306, 313, 319, 321, 328, 344, 344, 393, 406, 446], "ζ = 1/2*": [80, 107, 129, 140, 141, 160, 169, 172, 190, 193, 200, 217, 222, 230, 240, 246, 248, 258, 269, 278, 287, 305, 306, 332, 333, 340, 358, 379, 382, 398], "ζ = 1": [45, 122, 135, 137, 139, 145, 160, 166, 175, 184, 194, 212, 213, 215, 231, 249, 256, 260, 272, 279, 301, 312, 318, 334, 336, 340, 354, 361, 382, 396]}, "(0, 0, ζ)": {"ζ = 0": [0, 0, 0, 95, 101, 116, 117, 149, 168, 179, 203, 213, 251, 251, 253, 257, 275, 276, 285, 296, 306, 313, 314, 321, 328, 344, 344, 364, 406, 462], "ζ = 1/4*": [25, 29, 41, 84, 87, 116, 127, 143, 172, 178, 204, 211, 251, 251, 253, 256, 269, 285, 285, 298, 306, 314, 314, 320, 328, 343, 344, 365, 408, 464], "ζ = 1/2": [39, 52, 64, 64, 77, 107, 133, 140, 175, 176, 205, 208, 251, 251, 253, 256, 269, 285, 287, 302, 306, 314, 315, 320, 327, 343, 344, 364, 410, 466]}}, "density_of_states": {"bin_width_cm-1": 25, "percent_of_modes": [0, 0, 2, 3, 6, 8, 8, 8, 9, 9, 8, 8, 8, 10, 5, 4, 2, 1, 0]}, "mean_frequency_cm-1": 242, "mean_frequency_by_element_cm-1": {"Ca": 211, "F": 255}, "debye_temperature_of_the_mean_frequency_K": 464, "widest_gap_cm-1": 0, "zero_point_energy_meV_per_atom": 45.0, "vibrational_free_energy_meV_per_atom": {"50 K": 45, "100 K": 43, "200 K": 31, "298 K": 10, "600 K": -95, "1000 K": -294}, "vibrational_entropy_J_per_K_mol_atoms": {"50 K": 1.3, "100 K": 5.9, "200 K": 16.5, "298 K": 24.8, "600 K": 41.1, "1000 K": 53.6}, "isochoric_heat_capacity_J_per_K_mol_atoms": {"50 K": 3.3, "100 K": 10.8, "200 K": 19.2, "298 K": 22.0, "600 K": 24.2, "1000 K": 24.7}, "isochoric_specific_heat_at_298_K_J_per_g_K": 0.87, "mean_on_site_force_constant_N_per_m": {"Ca": 122, "F": 82}, "rms_displacement_along_one_axis_at_298_K_Å": {"Ca": 0.092, "F": 0.11}, "rms_displacement_along_one_axis_at_0_K_Å": {"Ca": 0.049, "F": 0.065}, "rms_displacement_by_axis_at_298_K_Å": {"Ca": {"a": 0.087, "b": 0.083, "c": 0.104}, "F": {"a": 0.103, "b": 0.107, "c": 0.119}}}, "structure": {"cell": {"a": 6.686, "b": 3.834, "c": 9.963, "beta": 94.35}, "sites": [["Ca", "2a", 0, 0, 0], ["Ca", "4i", 0.3668, 0, 0.3184], ["F", "2c", 0, 0, 0.5], ["F", "4i", 0.0279, 0, 0.234], ["F", "4i", 0.2883, 0, 0.6073], ["F", "4i", 0.3423, 0, 0.081]], "relaxed_in": "r²SCAN", "starting_structure": "a calculated one from the Alexandria database"}, "ground_state": {"method": "r²SCAN", "program": "dft", "energy_above_hull_meV_per_atom": 70, "magnetic_order": "ferromagnetic", "kind_of_order_is_decided_in_this_method": false}, "notes_on_the_results": {"notes": ["For the interpolation, each force constant, apart from the dipoles' part, which is summed by Ewald's method, is shared among its pair's periodic images, with weights that fall as the seventh power of their distance, and the shares are then adjusted to meet Born and Huang's conditions of rotational invariance and zero stress. That leaves the modes at the superlattice's own wavevectors as they were calculated.", "The zone's boundary is listed only where a wave doubles the cell. The softest mode there has 53% of its kinetic energy on Ca and 47% on F.", "The spectrum has no gap wider than 6 cm⁻¹.", "The forces are those of its calculated ferromagnetic order at 0 K.", "The dispersion's lines are in the reciprocal axes of the conventional cell, and run from Γ up to the wave that doubles the primitive cell. A point with * is interpolated, which is least sure for the lowest branches, and can make a real mode imaginary, or an imaginary one real. At ζ = 0 the longitudinal modes have their shift for that direction. On a superlattice under 10 Å across, a low mode with * can be off by half or more, as one was in our test of HfVGe.", "The remaining notes are on the crystal's structure and ground state.", "The magnetic order is undecided, since the lowest states are too close to rank with confidence."]}, "run_times": {"this_property": ["r²SCAN single point (10 atoms, 192 k-points, spin-polarised): 15 s on 4 vCPUs (AMD EPYC).", "r²SCAN single point, 89 runs (spin-polarised): from 8 s (10 atoms, 192 k-points) to 40 s (20 atoms, 96 k-points) on 16 vCPUs, summing to 29 min.", "PBEsol single point, 2 runs (10 atoms, spin-polarised): 8 s (72 k-points) and 13 s (300 k-points) on 4 vCPUs (AMD EPYC).", "PBEsol relaxation (10 atoms, 72 k-points, spin-polarised, 7 steps): 8 s on 4 vCPUs (AMD EPYC).", "PBEsol single point with band energies, 2 runs (10 atoms, 300 k-points, spin-polarised): 6 s (bands at 51 k-points) and 12 s (bands at 146 k-points) on 16 vCPUs.", "PBEsol DFPT permittivity and Born charges with their ground state (10 atoms, 192 k-points, further k-points of its own for the field's response, spin-polarised): 23 s on 16 vCPUs (AMD EPYC).", "phonopy, phonon spectrum and thermal properties from given force constants (10 atoms): 4 s on 4 vCPUs (AMD EPYC).", "phonopy, phonon spectrum and thermal properties from given force constants (10 atoms): 54 s on 1 vCPU (Intel Xeon).", "phonopy, phonon density of states from given force constants (10 atoms): 24 s on 1 vCPU (Intel Xeon).", "phonopy, phonon dispersion from given force constants (10 atoms): 1 s on 1 vCPU (Intel Xeon).", "Together these used 7.9 vCPU-hours."]}}